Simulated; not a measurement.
{"material": "amorphous Al₂O₃", "defect": "Si in place of Al", "method": "These results are calculated by density functional theory, in the hybrid HSE06 unless a key names another functional. The film is modelled by 6 periodic cells, with no surface, which were chosen from 8 for a low energy and a wide gap. First the learned potential PET-MAD-S 1.6 quenched them from the melt at about 60 K/ps, with springs to keep hot anions from pairing. r²SCAN then aged each by keeping whichever of over 100 local disturbances lowered it, and r²SCAN+rVV10 relaxed it to zero stress. Plain r²SCAN then relaxed its atoms once more. Each site is a random Al atom of a cell. The film only relaxes about the defect, and isn't melted or annealed with it, so an impurity that was there during growth may be bonded otherwise. Our plane-wave PAW DFT code relaxed each charge at fixed volume and spin, first in r²SCAN (500 eV) from distorted starts and from the neighbouring charges' structures, and then in HSE06 (450 eV) from the best of those, at the k-point (¼, ¼, ¼), with Γ too for the band edges. Spin–orbit coupling and zero-point motion are left out. Charged cells have Kumagai and Oba's correction, and vertical levels that of Gake et al., both in our own code, with the film's dielectric constants from perturbation theory in r²SCAN, at Γ in one to three of its cells.", "known_error": "In our tests, mostly on vacancies, H and main-group guests in oxides and nitrides, a site's thermodynamic level in HSE06 moved by 0.05 eV in VASP at the same structures (root mean square), by 0.2 in a cell four times as large, and by 0.2 with 60% more starts, which moved a mean of six sites by 0.1. Most hardly moved, and a few by 1 eV or more. Those starts moved HSE06's vertical levels by 0.4 eV, and formation energies in both HSE06 and r²SCAN by 0.2, apart from two sites in Si₃N₄. Where we compared them, HSE06's gaps of such cells lay from about 1.5 eV under measured ones (SiO₂ and AlN) to about 1 over (Nb₂O₅), so whether a level near an edge is in a real film's gap isn't settled.", "check_against_measurements": "In HSE06, eleven vertical levels in amorphous oxides were 0.9 eV from measured absorption, photoemission and detrapping energies (root mean square), which misses our bar of 0.6, though an absorption also has the attraction that these leave out. The error in a change was 1.2 eV, against 2.1 for predicting none. HSE06's thermodynamic levels in two silicate glasses failed against redox potentials in melts: under 80% of pairs were in order, and changes were worse than predicting none. A melt compensates each charge and these cells don't, and the errors follow the defect's charge, by about 1 eV for each unit.", "definitions": "A level is the Fermi level at which two relaxed charges are equal in energy, whatever barrier lies between them. A vertical level keeps the atoms of its first charge, and has no attraction between electron and hole. Each method's edges are its own highest filled and lowest empty levels of the same cell with nothing added. They can be tail states, and they and the film's own traps can lie on the miscoordinated atoms that a fast quench leaves. U is the level at which a charge gains an electron less that at which it loses one. It is given only at sites where every carrier is on or beside the defect, and the spin on the Si changes in both steps with no bond between anions made or broken, so its mean needn't be the difference of the mean levels. A carrier counts as spread if under about half of it lies in a sphere of 15 atoms' volume. So small a cell can't hold a shallow, hydrogen-like state. A state with no unpaired electron is spin-restricted. Each method has its own state of each charge, which is the lowest that it found, except that one with a spread carrier has to be 0.7 eV lower to count, and one with a carrier trapped elsewhere 0.5 eV. Charges that weren't tried can be lower, as the film itself can trap further carriers. A bond is any contact within 0.45 Å of the covalent radii's sum that no third atom bridges at over 80°. Formation energies have the Fermi level at the method's own valence edge, and exchange atoms with Si and fcc Al. They leave out what the glass itself gained, where undoing the defect shows a gain. If the Si held all the change, its formal valence would be the charge plus 3. An atom's spin or share is that in its Voronoi cell.", "charges_tried": ["+1", "0", "−1"], "site": "5 of 6", "place_angstrom": [8.26, 2.24, 7.97], "bonds_of_the_Al_that_was_there_in_r2scan": "O at 1.74, O at 1.77, O at 1.77, O at 1.83 Å", "the_host_cells_atoms_by_number_of_bonds_in_r2scan": {"Al": {"4": 24, "5": 18, "6": 2}, "O": {"2": 4, "3": 58, "4": 4}}, "structure_before_relaxing_made_from_the_r2scan_host": {"lattice_angstrom": [[10.76, 0.053, -0.124], [0.053, 10.451, 0.085], [-0.123, 0.085, 10.452]], "positions_angstrom": {"Al1": [5.57, 2.21, 2.63], "Al2": [6.56, 7.58, 10.44], "Al3": [1.29, 0.27, 4.81], "Al4": [3.82, 8.8, 1.04], "Al5": [1.55, 2.89, 6.32], "Al6": [9.18, 9.46, 0.87], "Al7": [4.74, 8.93, 8.48], "Al8": [1.46, 7.59, 5.53], "Al9": [5.71, 5.03, 8.74], "Al10": [4.79, 2.95, 6.31], "Al11": [0.52, 2.79, 3.82], "Al12": [7.01, 4.79, 1.19], "Al13": [9.42, 7.19, 7.05], "Al14": [5.37, 8.27, 4.06], "Al15": [2.75, 3.85, 2.06], "Al16": [10.48, 10.25, 8.64], "Al17": [10.44, 5.08, 5.86], "Al18": [2.83, 6.94, 2.74], "Al19": [4.54, 10.47, 5.92], "Al20": [7.46, 10.22, 8.78], "Al21": [10.41, 4.63, 1.31], "Al22": [8.62, 9.51, 6.16], "Al23": [3.4, 6.16, 10.21], "Al24": [3.14, 4.82, 4.74], "Al25": [3.12, 3.59, 9.37], "Al26": [5.78, 2.25, 10.0], "Al27": [2.93, 1.21, 8.31], "Al28": [8.92, 5.18, 9.27], "Al29": [6.13, 7.31, 6.44], "Al30": [8.54, 0.95, 3.16], "Al31": [6.01, 5.14, 3.85], "Al32": [3.06, 6.56, 7.48], "Al33": [6.32, 10.14, 1.97], "Al34": [1.05, 0.19, 1.58], "Al35": [1.97, 8.87, 8.66], "Al36": [7.49, 4.44, 6.65], "Al37": [0.41, 7.01, 9.93], "Al38": [7.26, 1.35, 5.45], "Al39": [3.32, 0.72, 3.01], "Al40": [8.61, 3.69, 3.66], "Al41": [7.81, 7.52, 2.64], "Al42": [0.09, 2.44, 9.64], "Al43": [0.0, 8.19, 3.4], "O44": [5.49, 1.46, 5.67], "O45": [1.37, 1.04, 3.14], "O46": [6.76, 8.82, 3.2], "O47": [6.01, 1.39, 1.1], "O48": [0.59, 1.65, 5.54], "O49": [2.71, 6.13, 5.79], "O50": [1.42, 7.17, 3.69], "O51": [3.29, 5.27, 3.04], "O52": [8.05, 2.66, 6.27], "O53": [7.42, 4.56, 4.71], "O54": [8.45, 0.11, 4.7], "O55": [7.04, 1.45, 9.08], "O56": [8.14, 3.91, 8.41], "O57": [0.55, 8.76, 9.71], "O58": [2.18, 8.19, 7.05], "O59": [5.66, 6.67, 4.78], "O60": [8.12, 8.06, 0.96], "O61": [2.06, 6.72, 9.09], "O62": [5.58, 8.93, 0.88], "O63": [3.78, 5.03, 8.49], "O64": [10.69, 9.37, 1.88], "O65": [9.83, 6.63, 8.74], "O66": [9.94, 9.14, 7.24], "O67": [5.09, 0.41, 3.1], "O68": [5.96, 3.98, 10.24], "O69": [1.73, 2.61, 9.02], "O70": [7.2, 2.04, 3.66], "O71": [0.63, 9.15, 4.82], "O72": [3.06, 0.19, 4.79], "O73": [4.6, 7.49, 7.51], "O74": [3.69, 2.42, 2.53], "O75": [8.96, 9.92, 9.63], "O76": [0.31, 1.04, 0.32], "O77": [3.44, 9.02, 9.66], "O78": [9.87, 1.58, 8.32], "O79": [6.56, 5.89, 7.41], "O80": [1.49, 0.12, 8.21], "O81": [6.68, 6.2, 2.35], "O82": [2.82, 10.17, 1.64], "O83": [3.09, 4.43, 0.42], "O84": [3.17, 2.38, 6.88], "O85": [5.46, 9.03, 5.64], "O86": [3.96, 8.22, 3.06], "O87": [7.87, 7.94, 6.38], "O88": [8.11, 0.08, 1.75], "O89": [8.69, 4.37, 1.95], "O90": [10.12, 4.03, 10.1], "O91": [0.2, 6.18, 1.0], "O92": [7.58, 5.92, 10.23], "O93": [5.14, 6.53, 10.01], "O94": [4.21, 10.43, 7.67], "O95": [2.98, 7.2, 1.03], "O96": [8.94, 5.47, 6.64], "O97": [10.19, 4.22, 4.36], "O98": [4.72, 4.14, 5.0], "O99": [0.75, 4.2, 7.04], "O100": [7.59, 0.22, 7.0], "O101": [0.03, 6.78, 6.06], "O102": [9.26, 7.51, 3.5], "O103": [5.93, 3.94, 2.46], "O104": [5.82, 3.59, 7.51], "O105": [4.11, 2.1, 9.4], "O106": [0.99, 3.67, 2.22], "O107": [6.44, 8.82, 8.99], "O108": [2.01, 3.51, 4.68], "O109": [9.7, 2.19, 3.15], "Si110": [8.26, 2.24, 7.97]}}, "gap_in_hse06_ev": 5.31, "gap_in_r2scan_ev": 4.22, "levels": [{"charges": "+1/0", "above_valence_edge_in_hse06_ev": 4.86, "below_conduction_edge_in_hse06_ev": 0.45, "above_valence_edge_in_r2scan_ev": 3.95, "notes_on_hse06": ["Here a carrier lies mainly on the film's atoms beyond the defect's first neighbours at charge 0, in a trap that the film has anyway or that the defect made."]}, {"charges": "0/−1", "above_valence_edge_in_hse06_ev": 3.97, "below_conduction_edge_in_hse06_ev": 1.35, "above_valence_edge_in_r2scan_ev": 3.12, "notes_on_hse06": ["Here a carrier lies mainly on the film's atoms beyond the defect's first neighbours at charge 0, in a trap that the film has anyway or that the defect made."]}, {"charges": "+1/−1", "above_valence_edge_in_hse06_ev": 4.41, "below_conduction_edge_in_hse06_ev": 0.9, "above_valence_edge_in_r2scan_ev": 3.54}], "vertical_levels": [{"from_charge": "−1", "to_charge": "0", "above_valence_edge_in_hse06_ev": 1.23, "below_conduction_edge_in_hse06_ev": 4.09}], "states_in_hse06": [{"charge": "+1", "unpaired_electrons": 0, "lowest_of_the_charges_tried_at_fermi_levels": "below 4.41 eV", "formation_energy_in_r2scan_ev": -0.97, "correction_included_in_hse06_ev": 0.28, "bonds_of_the_added_Si": "O at 1.59, O at 1.64, O at 1.64, O at 1.69 Å", "unpaired_electrons_tried_in_either_method": [0], "starts": {"HSE06": 1, "r²SCAN": 7}, "largest_force_ev_per_angstrom": 0.009, "relaxed_positions_of_atoms_that_moved_over_0.15_angstrom": {"O52": [8.02, 2.58, 6.47], "O56": [8.09, 3.78, 8.61], "O76": [0.31, 0.96, 0.19], "O96": [8.97, 5.35, 6.97]}}, {"charge": "0", "unpaired_electrons": 1, "carriers": "some trapped elsewhere in the film", "formation_energy_in_r2scan_ev": 2.99, "bonds_of_the_added_Si": "O at 1.61, O at 1.64, O at 1.64, O at 1.64 Å", "atoms_with_most_spin": [{"atom": "Al20", "spin": 0.33, "from_the_added_atom_angstrom": 2.9, "bonds": "O at 1.78, O at 1.81, O at 1.82, O at 1.87 Å"}, {"atom": "Al7", "spin": 0.16, "from_the_added_atom_angstrom": 5.2, "bonds": "O at 1.78, O at 1.81, O at 1.83, O at 1.83 Å"}, {"atom": "O107", "spin": 0.1, "from_the_added_atom_angstrom": 4.7, "bonds": "Al at 1.82, Al at 1.82, Al at 1.83 Å"}], "other_minima": [{"uncorrected_energy_over_this_in_hse06_ev": 0.78, "unpaired_electrons": 1, "carriers": "on or beside the defect"}, {"uncorrected_energy_over_this_in_hse06_ev": 0.91, "unpaired_electrons": 1, "carriers": "on or beside the defect"}], "unpaired_electrons_tried_in_either_method": [1], "starts": {"HSE06": 3, "r²SCAN": 12}, "largest_force_ev_per_angstrom": 0.048, "relaxed_positions_of_atoms_that_moved_over_0.15_angstrom": {"Al7": [4.83, 9.07, 8.57], "Al20": [7.28, 10.27, 8.86], "O52": [8.06, 2.59, 6.43], "O55": [7.27, 1.67, 9.03], "O94": [4.03, 10.41, 7.61], "O107": [6.57, 8.6, 8.92], "Si110": [8.36, 2.39, 8.03]}}, {"charge": "−1", "unpaired_electrons": 0, "carriers": "on or beside the defect", "lowest_of_the_charges_tried_at_fermi_levels": "above 4.41 eV", "formation_energy_in_r2scan_ev": 6.11, "correction_included_in_hse06_ev": 0.15, "bonds_of_the_added_Si": "O at 1.66, O at 1.72, O at 1.72, Al at 2.65 Å", "unpaired_electrons_tried_in_either_method": [0, 2], "starts": {"HSE06": 1, "r²SCAN": 20}, "largest_force_ev_per_angstrom": 0.037, "relaxed_positions_of_atoms_that_moved_over_0.15_angstrom": {"Al7": [4.91, 9.27, 8.68], "Al26": [5.74, 2.01, 9.87], "Al29": [6.09, 7.35, 6.58], "Al35": [2.03, 9.01, 8.62], "O52": [8.04, 2.55, 6.46], "O55": [5.74, 0.34, 9.2], "O68": [6.03, 3.82, 10.19], "O73": [4.61, 7.65, 7.65], "O93": [5.2, 6.39, 10.12], "O94": [3.93, 10.4, 7.58], "O100": [7.4, 0.07, 6.97], "O107": [6.64, 8.56, 8.89], "Si110": [8.21, 2.25, 8.15]}}]}